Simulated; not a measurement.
{"formula": "Sr4AsNTe", "space_group": "Cmcm", "property": "band gap under pressure", "method": {"name": "r²SCAN+rVV10, from cells of slightly less and more volume with the shape and atoms relaxed, at 0 K", "program": "dft", "known_error": "In our tests of r²SCAN on nine mostly stiff crystals without moments, the gap's dE/d ln V was on average 1.0 eV from the measured one and its dE/dP 7 meV per GPa, though a soft crystal's error per GPa can be many times that."}, "notes": ["The slopes leave out spin–orbit coupling, which can change them.", "The remaining notes are on the crystal's structure and ground state.", "Without spin–orbit coupling, a narrow gap in r²SCAN+rVV10 of a compound of Sb, Te, Hg or Tl can be too wide as well as too narrow."], "structure": {"cell": {"a": 7.087, "b": 16.415, "c": 7.089}, "sites": [["Sr", "4c", 0, 0.0802, 0.25], ["Sr", "4c", 0, 0.4059, 0.25], ["Sr", "8d", 0.25, 0.25, 0], ["As", "4c", 0, 0.8861, 0.25], ["N", "4c", 0, 0.2529, 0.25], ["Te", "4c", 0, 0.6067, 0.25]], "relaxed_in": "r²SCAN+rVV10", "starting_structure": "a calculated one from the Alexandria database"}, "values": {"gap_slope_with_pressure_meV_per_GPa": -68.8, "gap_slope_with_log_volume_eV": 3.19, "least_direct_gap_slope_with_log_volume_eV": 3.05, "hydrostatic_bulk_modulus_GPa": 46.4}, "ground_state": {"method": "r²SCAN+rVV10", "program": "dft", "energy_above_hull_meV_per_atom": 13, "band_gap_eV": 0.64, "band_gap_with_spin_orbit_eV": 0.63, "magnetic_order": "none"}, "notes_on_the_results": {"notes": ["With 2% less and more volume (steps of 0.02 in ln V), and the shape and atoms relaxed, the pressure changes by +0.97 and −0.89 GPa, which is a bulk modulus of 46.4 GPa. Each 1% of volume changes a by 0.34%, b by 0.34% and c by 0.33%.", "The r²SCAN+rVV10 gap changes by −65 meV when squeezed and by +63 meV when stretched, so dE/d ln V is 3.19 eV and dE/dP is −68.8 meV per GPa.", "The least direct gap changes by −62 meV when squeezed and by +60 meV when stretched, so its dE/d ln V is 3.05 eV and its dE/dP is −65.8 meV per GPa."]}, "run_times": {"this_property": ["r²SCAN+rVV10 relaxation in a fixed cell, 6 runs (14 atoms, 120 k-points): from 16 s (3 steps) to 27 s (4 steps) on 16 vCPUs (AMD EPYC), summing to 2.1 min.", "r²SCAN+rVV10 single point with band energies, 3 runs (14 atoms, 75 k-points, bands at 30 k-points): 10 to 11 s each on 16 vCPUs (AMD EPYC), summing to 31 s.", "Together these used 42 vCPU-minutes."]}}